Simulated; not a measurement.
{"formula": "GaAl2(PO4)3", "space_group": "C2", "property": "Seebeck coefficient against doping and temperature", "of": {"carriers": "electrons"}, "method": {"name": "Boltzmann equation at a constant relaxation time, on HSE06's bands with spin–orbit coupling, as our own script fitted them to its levels and r²SCAN's", "program": "The DFT code and BoltzTraP2 26.3.1", "known_error": "In our only tests with gaps over 1 eV in r²SCAN, on three oxides and TiCoSb, whose gaps reach 2.2 eV, it fell short of all 14 measured coefficients, typically by a third. Our checks add no k-points between the lines that a note describes, so a value can occasionally be off by several times what they show, above all where many bands cross near an edge, as in a supercell."}, "notes": ["Each mass is that of one parabolic band with as many electrons and the same conductivity or Seebeck coefficient.", "The values without an axis are for grains of all orientations side by side. In so low a symmetry the axes are the conductivity's principal ones, which are found anew at each doping and temperature.", "While one sign of carrier conducts, the coefficient depends on how the relaxation time changes with energy, and not on its length. The second set of values has scattering in proportion to the density of states, which in doped crystals missed measurements by more, nearly always falling short, and sometimes had the wrong sign.", "The highest power factor is sought among the dopings of 10¹⁷ to 10²¹ per cm³ that give the coefficient the carriers' own sign, and leave the Fermi level within 0.5 eV of the gap.", "Doping only moves the Fermi level in the static crystal's bands, which is crude at 10²¹ per cm³. Phonon drag and polarons are left out, and whether the crystal can be so doped or so heated isn't calculated.", "The remaining notes are on the crystal's structure and ground state.", "The gap in r²SCAN is typically 20 to 30% too narrow, by our tests."], "caution": "Some of these results are doubtful; see the notes after them.", "structure": {"cell": {"a": 8.539, "b": 4.942, "c": 10.993, "beta": 90.58}, "sites": [["Ga", "2a", 0, 0.0021, 0], ["Al", "4c", 0.2304, 0.6976, 0.3329], ["P", "2b", 0, 0.0005, 0.5], ["P", "4c", 0.2292, 0.6994, 0.8322], ["O", "4c", 0.06, 0.8204, 0.3974], ["O", "4c", 0.0674, 0.7994, 0.8721], ["O", "4c", 0.1304, 0.1819, 0.55], ["O", "4c", 0.1589, 0.212, 0.0578], ["O", "4c", 0.2068, 0.3771, 0.2699], ["O", "4c", 0.2108, 0.4106, 0.7849]], "relaxed_in": "r²SCAN", "starting_structure": "a calculated one from the Materials Project"}, "values": {"net_doping_per_cm3": [1e+18, 1e+19, 1e+20, 1e+21], "seebeck_coefficient_microvolt_per_K": {"300 K": [-423, -231, -78, null], "600 K": [-513, -317, -138, null], "900 K": [-564, -367, -180, null]}, "seebeck_coefficient_with_scattering_by_density_of_states_microvolt_per_K": {"300 K": [-377, -187, -48, null], "600 K": [-462, -267, -94, null], "900 K": [-513, -316, -133, null]}, "seebeck_coefficient_by_axis_microvolt_per_K": {"best conducting": {"300 K": [-425, -232, -82, null], "600 K": [-519, -323, -146, null], "900 K": [-575, -378, -192, null]}, "second": {"300 K": [-424, -232, -81, null], "600 K": [-518, -322, -145, null], "900 K": [-573, -376, -189, null]}, "third": {"300 K": [-419, -227, -71, null], "600 K": [-499, -302, -116, null], "900 K": [-536, -338, -143, null]}}, "conductivity_over_relaxation_time_1e18_per_ohm_m_s": {"300 K": [0.048, 0.47, 4.5, null], "600 K": [0.045, 0.45, 4.2, null], "900 K": [0.042, 0.42, 4.0, null]}, "conductivity_over_relaxation_time_by_axis_1e18_per_ohm_m_s": {"best conducting": {"300 K": [0.053, 0.53, 5.2, null], "600 K": [0.052, 0.52, 5.0, null], "900 K": [0.05, 0.5, 4.9, null]}, "second": {"300 K": [0.047, 0.47, 4.5, null], "600 K": [0.046, 0.45, 4.4, null], "900 K": [0.044, 0.44, 4.3, null]}, "third": {"300 K": [0.042, 0.42, 3.7, null], "600 K": [0.037, 0.37, 3.3, null], "900 K": [0.032, 0.31, 2.7, null]}}, "fermi_level_above_the_conduction_band_bottom_eV": {"300 K": [-0.06, 0.0, 0.13, null], "600 K": [-0.18, -0.06, 0.11, null], "900 K": [-0.32, -0.14, 0.07, null]}, "conductivity_mass_in_electron_masses": {"300 K": [0.59, 0.6, 0.63, null], "600 K": [0.63, 0.63, 0.67, null], "900 K": [0.67, 0.68, 0.71, null]}, "seebeck_mass_in_electron_masses": {"300 K": [0.58, 0.58, 0.59, null], "600 K": [0.58, 0.58, 0.58, null], "900 K": [0.58, 0.58, 0.58, null]}, "highest_power_factor_over_relaxation_time_1e10_W_per_m_K2_s": {"300 K": 3.1, "600 K": 8.1, "900 K": 13}, "doping_at_that_power_factor_per_cm3": {"300 K": 4e+19, "600 K": 9e+19, "900 K": 1e+20}, "seebeck_coefficient_at_that_power_factor_microvolt_per_K": {"300 K": -132, "600 K": -146, "900 K": -154}, "gap_of_these_bands_eV": 7.21}, "ground_state": {"method": "r²SCAN", "program": "dft", "energy_above_hull_meV_per_atom": 0, "magnetic_order": "none"}, "notes_on_the_results": {"notes": ["The bands are r²SCAN's, corrected by a fit to HSE06's own levels at 41 k-points. Near the edges the fit misses a point that is left out of it by about 2 meV, on average.", "The bands have a gap of 7.21 eV, against a gap of 5.97 eV in r²SCAN with spin–orbit coupling.", "Within 0.3 eV of their bottom, the conduction bands have minima at Γ (one valley).", "The sums count the calculated bands' states within 1.2 eV of the band edges, with BoltzTraP2's limit on the Fermi function's argument (fd._FD_XMAX) set to 60. For the second set, our script finds the mean squared velocity at each energy in bins of 0.005 meV, on up to eight randomly shifted k-meshes.", "BoltzTraP2 interpolated the bands from 519 k-points that symmetry leaves distinct, and misses further points near the edges by about 1 meV. The crystal's lattice planes lie up to 11.0 Å apart, so each k-point near a band edge was put on a line of 12 across the zone, at right angles to those planes. As a check, the sums were repeated with lines of half as many, and with a Fourier series that is smoother from one line to the next, each time with other random shifts. That changes the given tables of Seebeck coefficients and conductivities by 1% or less, with a coefficient's size taken as at least 86 μV/K and at most 500.", "A null Seebeck coefficient at one doping is where the Fermi level would lie over 0.5 eV beyond the gap, which wasn't calculated."]}, "run_times": {"this_property": ["r²SCAN+SOC single point with band energies, 5 runs (18 atoms, 50 k-points): from 20 s (bands at 11 k-points) to 1.7 min (bands at 121 k-points) on 16 vCPUs (Intel Xeon), summing to 3.8 min.", "Gaussian-process model of a hybrid's correction to the bands, 3 runs: 1 to 2 s each on 4 vCPUs (Intel Xeon), summing to 5 s.", "HSE06+SOC single point with band energies, 2 runs (18 atoms, 24 k-points, light settings): 3.6 min (bands at 18 k-points) and 4.0 min (bands at 12 k-points) on 16 vCPUs (Intel Xeon).", "r²SCAN+SOC single point with band energies, 3 runs (18 atoms, 50 k-points, bands at 118 k-points): 2.6 to 9.2 min each on 16 vCPUs (Intel Xeon), summing to 15 min.", "BoltzTraP2, band interpolation and Boltzmann transport, 3 runs (18 atoms, 22 bands): from 40 s (519 irreducible k-points) to 47 s (330 irreducible k-points) on 4 vCPUs (AMD EPYC), summing to 2.2 min.", "BoltzTraP2, band interpolation and search for valleys (18 atoms, 22 bands, 171 irreducible k-points): 5 s on 4 vCPUs (AMD EPYC).", "Together these used 7.2 vCPU-hours."]}}